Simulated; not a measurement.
{"formula": "Ho2O2Se", "space_group": "P-3m1", "property": "Seebeck coefficient against doping and temperature", "of": {"carriers": "electrons"}, "method": {"name": "Boltzmann equation at a constant relaxation time, on HSE06's bands without spin–orbit coupling, as our own script fitted them to its levels and r²SCAN's", "program": "Our DFT code and BoltzTraP2 26.3.1", "known_error": "In our only tests with gaps over 1 eV in r²SCAN, on three oxides and TiCoSb, whose gaps reach 2.2 eV, it fell short of all 14 measured coefficients, typically by a third. Those tests were with spin–orbit coupling."}, "notes": ["BoltzTraP2 interpolated the bands from 196 k-points that symmetry leaves distinct, and misses further points near the edges by about 2 meV.", "Each mass is that of one parabolic band with as many electrons and the same conductivity or Seebeck coefficient.", "The values without an axis are for grains of all orientations side by side.", "While one sign of carrier conducts, the coefficient depends on how the relaxation time changes with energy, and not on its length. The second set of values has scattering in proportion to the density of states, which in doped crystals missed measurements by more, nearly always falling short, and sometimes had the wrong sign.", "The highest power factor is sought among the dopings of 10¹⁷ to 10²¹ per cm³ that give the coefficient the carriers' own sign, and leave the Fermi level within 0.5 eV of the gap.", "Doping only moves the Fermi level in the static crystal's bands, which is crude at 10²¹ per cm³. Phonon drag and polarons are left out, and whether the crystal can be so doped or so heated isn't calculated.", "The remaining notes are on the crystal's structure and ground state.", "Ho is calculated as trivalent, with its 4f electrons held in the core, so their moment and levels are left out. Its PAW file is pslibrary's, regenerated with an added f projector that was set by agreement with VASP.", "The gap in r²SCAN is usually too narrow, but the 4f levels that are left out, above all Pr's and Tb's, can really lie inside a wide gap, and make the real one narrower still."], "caution": "Some of these results are doubtful; see the notes after them.", "values": {"net_doping_per_cm3": [1e+18, 1e+19, 1e+20, 1e+21], "seebeck_coefficient_microvolt_per_K": {"300 K": [-502, -307, -135, -36], "600 K": [-600, -402, -213, -70], "900 K": [-655, -457, -264, -102]}, "seebeck_coefficient_with_scattering_by_density_of_states_microvolt_per_K": {"300 K": [-438, -246, -92, -16], "600 K": [-539, -342, -160, -34], "900 K": [-594, -397, -206, -52]}, "seebeck_coefficient_by_axis_microvolt_per_K": {"a": {"300 K": [-501, -306, -134, -35], "600 K": [-598, -401, -212, -69], "900 K": [-654, -456, -262, -99]}, "c": {"300 K": [-504, -309, -137, -37], "600 K": [-602, -405, -215, -74], "900 K": [-659, -461, -268, -107]}}, "conductivity_over_relaxation_time_1e18_per_ohm_m_s": {"300 K": [0.048, 0.48, 4.7, 42], "600 K": [0.046, 0.46, 4.6, 41], "900 K": [0.045, 0.45, 4.4, 39]}, "conductivity_over_relaxation_time_by_axis_1e18_per_ohm_m_s": {"a": {"300 K": [0.051, 0.51, 5.1, 44], "600 K": [0.05, 0.5, 4.9, 43], "900 K": [0.048, 0.47, 4.7, 41]}, "c": {"300 K": [0.04, 0.4, 4.0, 37], "600 K": [0.04, 0.4, 3.9, 36], "900 K": [0.039, 0.39, 3.8, 35]}}, "fermi_level_above_the_conduction_band_bottom_eV": {"300 K": [-0.08, -0.02, 0.07, 0.3], "600 K": [-0.23, -0.1, 0.03, 0.29], "900 K": [-0.39, -0.21, -0.02, 0.27]}, "conductivity_mass_in_electron_masses": {"300 K": [0.59, 0.59, 0.6, 0.67], "600 K": [0.61, 0.61, 0.61, 0.69], "900 K": [0.63, 0.63, 0.64, 0.72]}, "seebeck_mass_in_electron_masses": {"300 K": [1.1, 1.1, 1.1, 1.2], "600 K": [1.1, 1.1, 1.2, 1.2], "900 K": [1.2, 1.2, 1.2, 1.2]}, "highest_power_factor_over_relaxation_time_1e10_W_per_m_K2_s": {"300 K": 8.7, "600 K": 24, "900 K": 43}, "doping_at_that_power_factor_per_cm3": {"300 K": 1e+20, "600 K": 3e+20, "900 K": 5e+20}, "seebeck_coefficient_at_that_power_factor_microvolt_per_K": {"300 K": -119, "600 K": -134, "900 K": -141}, "gap_of_these_bands_eV": 3.14}, "structure": {"cell": {"a": 3.8, "c": 6.754}, "sites": [["Ho", "2d", "1/3", "2/3", 0.2915], ["O", "2d", "1/3", "2/3", 0.6253], ["Se", "1a", 0, 0, 0]], "relaxed_in": "r²SCAN", "starting_structure": "a measured one from the Crystallography Open Database"}, "ground_state": {"method": "r²SCAN", "program": "our DFT code", "energy_above_hull_meV_per_atom": 0, "magnetic_order_without_4f_moments": "none"}, "notes_on_the_results": {"notes": ["The bands are r²SCAN's, corrected by a fit to HSE06's own levels at 60 k-points. Near the edges the fit misses a point that is left out of it by about 1 meV, on average.", "The bands have a gap of 3.14 eV, against a gap of 2.53 eV in r²SCAN. The 4f electrons of Ho are held in the core. That leaves out their moments, which would scatter the carriers, and their levels, which may lie in the gap and trap them.", "Within 0.3 eV of their bottom, the conduction bands have minima at K (2 valleys) and at Γ (one valley, 0.04 eV higher). Valleys with a barrier of under 15 meV between them count as one.", "These bands leave out spin–orbit coupling, which our DFT code can't give with the PAW files that we made to hold 4f in the core. It would change the coefficient wherever it splits or moves a band's edge. In VASP's r²SCAN, the bands have a gap of 2.37 eV with it, and a gap of 2.54 eV without.", "The remaining notes are on the crystal's structure and ground state.", "An estimate puts this formula's other structure higher. It rests on a stored DFT result in VASP's r²SCAN+rVV10, shifted by a fit to the scale of our DFT code's r²SCAN. Only the shift depends on a structure that a learned potential relaxed."]}, "run_times": {"this_property": ["Our DFT code, r²SCAN single point with band energies, 4 runs (5 atoms, 144 k-points): from 6 s (bands at 12 k-points) to 9 s (bands at 100 k-points) on 4 vCPUs (AMD EPYC), summing to 29 s.", "Gaussian-process model of a hybrid's correction to the bands, 3 runs: 1 s each on 4 vCPUs (AMD EPYC), summing to 3 s.", "Our DFT code, HSE06 single point with band energies, 2 runs (5 atoms, 75 k-points, light settings): 83 s (bands at 20 k-points) and 1.8 min (bands at 28 k-points) on 16 vCPUs (AMD EPYC).", "BoltzTraP2, band interpolation and Boltzmann transport (5 atoms, 4 bands, 196 irreducible k-points): 7 s on 4 vCPUs (AMD EPYC).", "BoltzTraP2, band interpolation and search for valleys (5 atoms, 4 bands, 196 irreducible k-points): 4 s on 4 vCPUs (AMD EPYC).", "Together these used 54 vCPU-minutes."]}}